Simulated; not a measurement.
{"formula": "GeBi2Po4", "space_group": "R-3m", "property": "effective masses", "method": {"name": "r²SCAN+rVV10 without spin–orbit coupling or phonons, as the bare bands' conductivity masses, averaged over each edge's carriers at 300 K", "program": "The DFT code and BoltzTraP2 26.3.1", "known_error": "In our tests on two lead chalcogenides, of whose gaps spin–orbit coupling takes much, masses without it were about four times the measured ones or more."}, "notes": ["A carrier's mass is the harmonic mean over directions.", "The distance to the next band is the least at one k-point, among the states within 0.1 eV of the edge.", "Coordinates of k are in the reciprocal axes of the conventional cell.", "The remaining notes are on the crystal's structure and ground state.", "Nearly all the compounds of Po from which the hull is built are copies of like elements' compounds, so a missing competing phase is likelier than usual.", "Without spin–orbit coupling, the gap in r²SCAN+rVV10 of a compound of Pb, Bi or Po can be far wider than the real one, as it is in PbTe and Bi₂Te₃.", "With spin–orbit coupling a gap in r²SCAN+rVV10 is usually too narrow, so it needn't be nearer the real one than the gap without."], "caution": "Some of these results are doubtful; see the notes after them.", "structure": {"cell": {"a": 4.44, "c": 42.002}, "sites": [["Ge", "3a", 0, 0, 0], ["Bi", "6c", 0, 0, 0.4241], ["Po", "6c", 0, 0, 0.1341], ["Po", "6c", 0, 0, 0.2931]], "relaxed_in": "r²SCAN+rVV10", "starting_structure": "a guess, made by putting other elements into another crystal's structure, with its cell estimated from like compounds, by learned potentials and a fit to DFT's volumes"}, "values": {"electron_mass_mₑ": 0.098, "electron_masses_by_direction_mₑ": {"in the ab plane": 0.081, "along c": 0.17}, "electron_density_of_states_mass_mₑ": 0.094, "effective_density_of_conduction_states_at_300_K_per_cm3": 7.2e+17, "conduction_bottom_at": "zone-boundary point k = (0, 0, 1.5)", "distance_to_the_next_conduction_band_eV": 0.38, "hole_mass_mₑ": 0.11, "hole_masses_by_direction_mₑ": {"in the ab plane": 0.096, "along c": 0.18}, "hole_density_of_states_mass_mₑ": 0.15, "effective_density_of_valence_states_at_300_K_per_cm3": 1.5e+18, "valence_top_at": "zone-boundary point k = (0, 0, 1.5)", "distance_to_the_next_valence_band_eV": 0.24}, "ground_state": {"method": "r²SCAN+rVV10", "program": "dft", "energy_above_hull_meV_per_atom": 32, "magnetic_order": "none"}, "notes_on_the_results": {"notes": ["Spin–orbit coupling, which is left out, takes much of HSE06's gap, so the real masses may be far from these, and even several times lighter.", "With spin–orbit coupling HSE06 leaves little or no gap, so the real crystal may be a semimetal without these band edges.", "The remaining notes are on the crystal's structure and ground state.", "Spin–orbit coupling takes the ground state's density of states at the Fermi level from 0.00 to 0.14 per eV per atom."]}, "run_times": {"this_property": ["r²SCAN+rVV10 single point with band energies (7 atoms, 98 k-points, bands at 30 k-points): 45 s on 4 vCPUs (Intel Xeon).", "r²SCAN+rVV10 single point with band energies, 5 runs (7 atoms, 98 k-points): from 29 s (bands at 206 k-points) to 44 s (bands at 258 k-points) on 16 vCPUs (Intel Xeon), summing to 2.9 min.", "BoltzTraP2, band interpolation and Boltzmann transport (7 atoms, 5 bands, 723 irreducible k-points): 17 s on 4 vCPUs (Intel Xeon).", "Together these used 50 vCPU-minutes."]}}